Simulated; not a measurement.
{"formula": "ZnGaAlO4", "space_group": "Imma", "property": "phonon spectrum", "method": {"name": "harmonic phonons by finite displacements in r²SCAN", "program": "The DFT code for the forces and phonopy 4.13 for the interpolation, with our own scripts for the force constants and sums", "known_error": "In our tests of r²SCAN on insulators without moments, the highest optical frequency at Γ, without any longitudinal shift, was typically 1.3% from the measured one (91 crystals) and the entropy at 298 K 1.2% (62), with nine in ten within about 6 and 4%, but one soft polar mode was 30% too low."}, "notes": ["The force constants are from frozen waves at 5 distinct wavevectors, on a superlattice that is at least 11 Å across.", "The LO–TO splitting is from Born charges and ε∞ found by perturbation theory with r²SCAN.", "The optical frequencies at Γ are without the shift of the longitudinal modes.", "The sums over the modes are given whether or not the crystal survives to each temperature, and leave out anharmonicity and thermal expansion.", "An instability between the calculated wavevectors could be missed, as could a weak one to a uniform strain.", "The Debye temperature is that of a Debye spectrum with the same mean frequency, and can lie far from the usual one, which rests on the sound waves.", "The dispersion's lines are in the reciprocal axes of the conventional cell, and run from Γ up to the wave that doubles the primitive cell. A point with * is interpolated, which is least sure for the lowest branches, and can make a real mode imaginary. At ζ = 0 the longitudinal modes have their shift for that direction.", "Wavevectors q are in the reciprocal axes of the conventional cell.", "The remaining notes are on the crystal's structure and ground state.", "The gap in r²SCAN is typically 20 to 30% too narrow, by our tests."], "values": {"has_imaginary_modes": false, "highest_frequency_cm-1": 759, "optical_frequencies_at_gamma_cm-1": [154, 163, 179, 185, 188, 189, 193, 202, 215, 268, 334, 338, 345, 355, 368, 376, 393, 394, 434, 434, 445, 458, 468, 475, 485, 490, 497, 500, 569, 577, 581, 600, 608, 608, 630, 632, 632, 729, 742], "highest_longitudinal_frequency_at_gamma_cm-1": 759, "frequencies_at_zone_boundary_cm-1": {"q = (1/2, 0, 1/2)": [102, 103, 144, 147, 157, 168, 175, 199, 208, 212, 231, 306, 311, 314, 351, 371, 379, 386, 391, 397, 401, 403, 423, 432, 461, 469, 483, 503, 537, 539, 541, 552, 559, 594, 597, 606, 609, 610, 690, 711, 730, 739], "q = (0, 1/2, 1/2)": [104, 109, 131, 133, 171, 187, 192, 202, 217, 222, 244, 246, 282, 328, 328, 350, 362, 376, 384, 402, 424, 431, 444, 456, 464, 468, 486, 510, 522, 523, 532, 547, 550, 594, 610, 610, 613, 613, 657, 720, 734, 756], "q = (0, 0, 1)": [124, 132, 146, 162, 176, 180, 188, 190, 217, 231, 247, 273, 305, 324, 336, 351, 363, 377, 381, 384, 419, 429, 431, 435, 472, 484, 487, 522, 529, 534, 560, 572, 582, 585, 594, 599, 617, 630, 663, 690, 723, 734], "q = (1/2, 1/2, 0)": [136, 136, 141, 141, 183, 183, 186, 186, 226, 226, 248, 248, 328, 328, 345, 345, 374, 374, 397, 397, 411, 411, 427, 427, 480, 480, 507, 507, 526, 526, 580, 580, 581, 581, 601, 601, 612, 612, 676, 676, 727, 727]}, "dispersion_cm-1": {"(ζ, 0, 0)": {"ζ = 0": [0, 0, 0, 154, 163, 179, 185, 188, 189, 193, 202, 225, 268, 334, 338, 345, 355, 368, 376, 393, 394, 434, 435, 445, 468, 475, 485, 490, 497, 500, 569, 577, 581, 591, 600, 608, 630, 632, 632, 729, 739, 742], "ζ = 1/2*": [86, 126, 153, 162, 165, 169, 177, 188, 195, 219, 220, 282, 325, 338, 343, 348, 381, 392, 396, 403, 406, 410, 416, 423, 458, 480, 495, 501, 509, 536, 543, 568, 577, 577, 597, 600, 612, 633, 670, 717, 719, 739], "ζ = 1": [124, 132, 146, 162, 176, 180, 188, 190, 217, 231, 247, 273, 305, 324, 336, 351, 363, 377, 381, 384, 419, 429, 431, 435, 472, 484, 487, 522, 529, 534, 560, 572, 582, 585, 594, 599, 617, 630, 663, 690, 723, 734]}, "(0, ζ, 0)": {"ζ = 0": [0, 0, 0, 155, 163, 182, 185, 188, 189, 193, 202, 215, 268, 334, 338, 345, 355, 376, 393, 394, 423, 434, 442, 445, 458, 468, 475, 485, 490, 497, 548, 569, 577, 581, 608, 608, 630, 632, 632, 729, 742, 759], "ζ = 1/2*": [104, 132, 138, 156, 166, 176, 204, 213, 217, 224, 231, 233, 238, 332, 352, 363, 363, 383, 385, 405, 407, 424, 436, 462, 471, 471, 479, 510, 511, 519, 551, 558, 567, 578, 598, 607, 616, 624, 668, 726, 727, 738], "ζ = 1": [124, 132, 146, 162, 176, 180, 188, 190, 217, 231, 247, 273, 305, 324, 336, 351, 363, 377, 381, 384, 419, 429, 431, 435, 472, 484, 487, 522, 529, 534, 560, 572, 582, 585, 594, 599, 617, 630, 663, 690, 723, 734]}, "(0, 0, ζ)": {"ζ = 0": [0, 0, 0, 154, 163, 179, 185, 188, 189, 197, 202, 215, 272, 334, 338, 345, 355, 368, 393, 394, 425, 434, 434, 445, 458, 468, 475, 485, 490, 500, 538, 577, 578, 599, 600, 608, 630, 632, 632, 728, 742, 758], "ζ = 1/2*": [86, 87, 139, 149, 173, 176, 176, 185, 203, 205, 220, 233, 289, 317, 357, 357, 373, 378, 386, 397, 417, 430, 431, 453, 453, 466, 474, 511, 516, 529, 532, 564, 575, 589, 595, 597, 628, 632, 657, 725, 731, 740], "ζ = 1": [124, 132, 146, 162, 176, 180, 188, 190, 217, 231, 247, 273, 305, 324, 336, 351, 363, 377, 381, 384, 419, 429, 431, 435, 472, 484, 487, 522, 529, 534, 560, 572, 582, 585, 594, 599, 617, 630, 663, 690, 723, 734]}}, "density_of_states": {"bin_width_cm-1": 40, "percent_of_modes": [0, 1, 2, 7, 10, 7, 3, 2, 6, 9, 9, 6, 7, 6, 8, 8, 2, 2, 6]}, "mean_frequency_cm-1": 411, "mean_frequency_by_element_cm-1": {"Zn": 199, "Ga": 248, "Al": 418, "O": 503}, "debye_temperature_of_the_mean_frequency_K": 788, "widest_gap_cm-1": 0, "zero_point_energy_meV_per_atom": 76.4, "vibrational_free_energy_meV_per_atom": {"50 K": 76, "100 K": 76, "200 K": 70, "298 K": 57, "600 K": -14, "1000 K": -164}, "vibrational_entropy_J_per_K_mol_atoms": {"50 K": 0.5, "100 K": 2.7, "200 K": 8.9, "298 K": 15.1, "600 K": 29.6, "1000 K": 41.6}, "isochoric_heat_capacity_J_per_K_mol_atoms": {"50 K": 1.4, "100 K": 5.4, "200 K": 13.1, "298 K": 17.8, "600 K": 22.7, "1000 K": 24.1}, "isochoric_specific_heat_at_298_K_J_per_g_K": 0.552, "mean_on_site_force_constant_N_per_m": {"Zn": 187, "Ga": 313, "Al": 311, "O": 257}, "rms_displacement_along_one_axis_at_298_K_Å": {"Zn": 0.067, "Ga": 0.059, "Al": 0.06, "O": 0.064}, "rms_displacement_along_one_axis_at_0_K_Å": {"Zn": 0.039, "Ga": 0.035, "Al": 0.042, "O": 0.049}, "rms_displacement_by_axis_at_298_K_Å": {"Zn": {"a": 0.066, "b": 0.067, "c": 0.066}, "Ga": {"a": 0.062, "b": 0.055, "c": 0.06}, "Al": {"a": 0.057, "b": 0.063, "c": 0.059}, "O": {"a": 0.064, "b": 0.064, "c": 0.064}}}, "structure": {"cell": {"a": 5.76, "b": 5.835, "c": 8.22}, "sites": [["Zn", "4e", 0, 0.25, 0.6266], ["Ga", "4a", 0, 0, 0], ["Al", "4c", 0.25, 0.25, 0.25], ["O", "8h", 0, 0.0309, 0.2414], ["O", "8i", 0.2298, 0.25, 0.0176]], "relaxed_in": "r²SCAN", "starting_structure": "a calculated one from the Alexandria database"}, "ground_state": {"method": "r²SCAN", "program": "dft", "energy_above_hull_meV_per_atom": 8, "magnetic_order": "none"}, "notes_on_the_results": {"notes": ["The zone's boundary is listed only where a wave doubles the cell. The softest mode there has 53% of its kinetic energy on Ga, 23% on Zn and 20% on O, and moves the atoms mostly along b. Ga moves furthest.", "The spectrum has no gap wider than 6 cm⁻¹."]}, "run_times": {"this_property": ["r²SCAN single point, 65 runs: from 9 s (14 atoms, 4×4×4 k-mesh) to 35 s (28 atoms, 32 k-points) on 4 vCPUs (AMD EPYC), summing to 26 min.", "r²SCAN DFPT permittivity and Born charges with their ground state (14 atoms, 4×4×4 k-mesh, further k-points of its own for the field's response): 10 s on 16 vCPUs (AMD EPYC).", "phonopy, phonon spectrum and thermal properties from given force constants (14 atoms): 6 s on 4 vCPUs (AMD EPYC).", "phonopy, phonon density of states from given force constants (14 atoms): 5 s on 4 vCPUs (AMD EPYC).", "phonopy, phonon dispersion from given force constants (14 atoms): 2 s on 4 vCPUs (AMD EPYC).", "Together these used 1.8 vCPU-hours."]}}